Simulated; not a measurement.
{"formula": "Pb2SmAl3O8", "space_group": "Pn-3m", "property": "point defect", "of": {"defect": "Si on Al's site"}, "method": {"name": "HSE06 supercell at one k-point, with the atoms held where r²SCAN left them after a search in PBEsol, and corrected for its size", "program": "VASP 6.6.1, with our DFT code for the band gap and the permittivities, and pydefect 0.10.1 for the correction"}, "notes": ["Charges from +1 to −1 were calculated, in a supercell of 56 atoms whose images lie 9.5 Å apart. There, at one mean-value k-point, away from Γ, VASP relaxed ten defect structures with PBEsol, and then, with r²SCAN, the best at each charge that the defect held. A relaxation stops, often at its first step in the second functional, once it is predicted to gain under 4 meV more in the first or 8 meV in the second, and that gain is counted. One that runs out of steps may have up to 50 meV left. The size correction (after Kumagai and Oba) uses a static permittivity of 14.6.", "Only the nearest neighbours are listed, so longer bonds may be left out.", "In such a compound of Pb, HSE06's gap may be too wide as well as too narrow, and the levels' depths err with it.", "The remaining notes are on the crystal's structure and ground state.", "Sm is calculated as trivalent, with its 4f electrons held in the core, so their moment and levels are left out. Its PAW file is pslibrary's, regenerated with an added f projector that was set by agreement with VASP.", "Sm's empty 4f level may really lie below the conduction band, and narrow the gap.", "The gap in r²SCAN is usually too narrow, unless a real 4f level lies inside it.", "With spin–orbit coupling a gap in r²SCAN is usually too narrow, so it needn't be nearer the real one than the gap without.", "The ground state's values with spin–orbit coupling are our DFT code's without it, plus the changes that VASP finds in r²SCAN, since our DFT code can't add it with our PAW files that hold 4f electrons in the core."], "caution": "Some of these results are doubtful; see the notes after them.", "structure": {"origin_choice": 2, "cell": {"a": 9.506}, "sites": [["Pb", "8e", 0.3832, 0.3832, 0.3832], ["Sm", "4b", 0, 0, 0], ["Al", "12f", 0.5, 0.25, 0.75], ["O", "8e", 0.1404, 0.1404, 0.1404], ["O", "24k", 0.0928, 0.0928, 0.7642]], "relaxed_in": "r²SCAN", "starting_structure": "a measured one from the Crystallography Open Database"}, "values": {"host_band_gap_eV": 4.07, "stable_charges": [1, 0], "further_charges_may_be_stable": true, "transition_levels": [{"charges": "+1/0", "above_valence_band_eV": null, "below_conduction_band_eV": null}]}, "ground_state": {"method": "r²SCAN", "program": "our DFT code", "energy_above_hull_meV_per_atom": 18, "magnetic_order_without_4f_moments": "none"}, "notes_on_the_results": {"notes": ["The perfect crystal gains by a distortion that a defect or a carrier set off in another calculation, so it is probably unstable at 0 K, and these numbers are for the undistorted form.", "VASP then ran HSE06 on three of the defect's structures and on the perfect cell, with the atoms held. Those are the states that were stable in r²SCAN or might become so, and the hybrid hasn't tested any other charge. The valence-band top is the perfect cell's highest level, moved by r²SCAN's step from its k-point to the true top, and the gap of 4.1 eV is HSE06's by our DFT code. These values leave out spin–orbit coupling, which narrows the ground state's gap by 0.46 eV. The 4f electrons of Sm are held in the core, so any band edge, level or trapping that they would bring is left out.", "As the Fermi level rises through the gap, the defect's charge goes from +1 to 0. (+1/0) isn't settled: at a charge of 0, the study in r²SCAN, with self-interaction taken out, traps its electron, and the hybrid binds it less than that study does, and by under 0.6 eV if at all, on a structure from that study. Whatever that state's energy, the charges +1 and −1 cross 4.06 eV above the valence-band top and 0.01 eV below the conduction-band bottom, so the donor level is at least that deep. It isn't known whether the defect can turn negative.", "Counting from the valence-band top, the study from r²SCAN's energies, in the same gap, has (+1/0) at 3.65 eV. That study's energy at a charge of 0 isn't plain r²SCAN's, whose self-interaction tends to spread a carrier. The trapped electron's energy is taken from its orbital, as calculated in the same structure without that carrier. Not all of that study's levels are settled.", "At a charge of +1, it has 4 O at 1.63 Å, where Al had 4 O at 1.74 Å.", "With self-interaction taken out, the study in r²SCAN traps an electron 0.43 eV from the conduction-band bottom, at a charge of 0. Methods can differ by half an eV or more on such a carrier, even on one structure.", "These further numbers aren't settled. A state at a charge of 0 isn't counted, since a carrier is bound less than in r²SCAN with its self-interaction taken out. If it is counted, then by HSE06's own states, at +1, 0 and −1, the metastable (+1/0) lies 0.01 eV below the conduction-band bottom.", "No starting structure put a second electron into the first one's distortion, so a state with two may lie lower than any here, which would deepen its level or add one.", "The remaining notes are on the crystal's structure and ground state.", "The ground state's band edges weren't searched for again with spin–orbit coupling, so its gap with that may be too wide."], "on_the_method": {"known_error": "Twenty donors' levels were 0.13 eV from measured ones on average, but the eight deeper than 0.1 eV were 0.3 off and the worst 1.2."}}, "run_times": {"this_property": ["Our DFT code, r²SCAN single point (56 atoms, 3×3×3 k-mesh): 30 s on 4 vCPUs (Intel Xeon).", "Our DFT code, HSE06 single point with band energies (56 atoms, 2×2×2 k-mesh, bands at 1 k-point): 3.1 min on 32 vCPUs (Intel Xeon).", "Our DFT code, r²SCAN single point with band energies (56 atoms, 3×3×3 k-mesh, bands at 4 k-points): 13 s on 16 vCPUs (Intel Xeon).", "Our DFT code, r²SCAN DFPT Γ-point phonons, permittivity and Born charges with their ground state (56 atoms, 3×3×3 k-mesh): 25 min on 16 vCPUs (AMD EPYC).", "pydefect, finite-size charge corrections, 18 runs: 1 to 4 s each on 4 vCPUs (AMD EPYC), summing to 37 s.", "Its runs, timed or not, include those on the perfect crystal, and the semilocal search for the defect's structures."]}}